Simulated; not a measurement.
{"material": "Au(001) on NbN(001) (rock salt structure)", "family": "metal films on conducting carbides and nitrides", "design": {"metal": "Au(001)", "substrate": "NbN(001)"}, "interface": "Au(001) on NbN(001) (rock salt structure)", "metal_structure": "fcc", "model": "A clean film on a clean face, at 0 K. It is strained to a common cell with at least six of its atoms to a layer, and never to a smaller one or a multiple of that, even where the two lattices match, so it usually meets the face at many different sites. The work of adhesion is the work to part them, or twice the metal's surface energy if that is less. The contact angle follows from it by the Young–Dupré equation.", "method": "r²SCAN+rVV10 with PAW at 450 eV, in the DFT code. The learned potential PET-MAD searched for the face's reconstruction and the film's placing, and DFT relaxed the lowest that it found, with the ceramic's lower half held and the film's outer layers rigid. There is no dipole correction. Each material's crystal and surface energy, and an insulator's band edges, were calculated once beforehand, and aren't among this design's timed runs.", "check_against_measurements": {"summary": "The work of adhesion was compared with published wetting, mostly read at second hand (Samsonov 1980, Xiao 1996, Nicholas 1998, Frage 2002, and others). Nearly all is of liquid drops, whose works were divided by 0.78, the median ratio of the liquids' measured tensions to the calculated surface energies. Only six pairs on these crystals were scored, too few for a verdict. Changes between Ag, Cu, Co and Ni on TiN were 0.89 J/m² off, against 1.68 for predicting none. The one change of substrate was 2.7 J/m² off, against a single doubtful angle for Co on ZrN, so the least change is supported only for a change of metal. On TiN and TiC, Ag, Cu, Co and Sn came out 0.5 to 1.2 J/m² too high. Pairs that reacted in the laboratory or were disputed were left out, though some are allowed here, such as Co on TiC. The angle was not scored, and the height is unchecked. Those six are all on the rock salt structure. Two that were found later, Cu on Mo₂C and Ag on Ti₂SnC, were missed by 0.1 and 0.2 J/m². The second was calculated to wet fully, so its value is just twice silver's surface energy. The other structures are unchecked, as are films of Sb, Bi and compounds.", "properties": {"work of adhesion": {"bar": "missed, with an error in a change of 1.30 J/m² where at most 0.45 was allowed, on 4 independent changes where 8 were needed", "least_change_taken_as_resolved": "1.5 J/m²"}}}, "work_of_adhesion_J_per_m2": 2.11, "work_to_part_J_per_m2": 2.11, "work_to_part_before_sides_relax_J_per_m2": 2.92, "work_to_part_by_PET_MAD_J_per_m2": 1.16, "given_back_as_sides_relax_J_per_m2": {"film": 0.02, "ceramic": 0.79}, "contact_angle_degrees": 59, "metal_surface_energy_J_per_m2": 1.39, "ceramic_surface_energy_mean_of_both_faces_J_per_m2": 1.52, "first_layer_above_highest_ceramic_atom_angstrom": 1.95, "first_layer_to_nearest_ceramic_atom": {"Au–N": {"least_angstrom": 2.62, "mean_angstrom": 3.0, "film_atoms": 9, "film_atoms_near_the_least": 4, "near_means_within_angstrom": 0.35}, "Au–Nb": {"least_angstrom": 2.77, "mean_angstrom": 2.92, "film_atoms": 9, "film_atoms_near_the_least": 8, "near_means_within_angstrom": 0.35}}, "in_the_top_angstrom_of_a_cell_of_the_bare_face": "1 N and 1 Nb", "area_angstrom2": 77.5, "film_principal_strains": [0.0124, 0.0124], "angle_as_laid_between_film_shortest_in_plane_bond_and_face_shortest_repeat_degrees": 45.0, "k_mesh": [3, 3, 1], "structure_relaxed_by_PET_MAD": {"cell_angstrom": [[6.227, 6.227, 0.0], [-6.227, 6.227, 0.0], [0.0, 0.0, 26.687]], "elements": ["N", "N", "N", "N", "N", "N", "N", "N", "Nb", "Nb", "Nb", "Nb", "Nb", "Nb", "Nb", "Nb", "N", "N", "N", "N", "N", "N", "N", "N", "Nb", "Nb", "Nb", "Nb", "Nb", "Nb", "Nb", "Nb", "N", "N", "N", "N", "N", "N", "N", "N", "Nb", "Nb", "Nb", "Nb", "Nb", "Nb", "Nb", "Nb", "N", "N", "N", "N", "N", "N", "N", "N", "Nb", "Nb", "Nb", "Nb", "Nb", "Nb", "Nb", "Nb", "Au", "Au", "Au", "Au", "Au", "Au", "Au", "Au", "Au", "Au", "Au", "Au", "Au", "Au", "Au", "Au", "Au", "Au", "Au", "Au", "Au", "Au", "Au", "Au", "Au", "Au", "Au", "Au", "Au", "Au", "Au", "Au", "Au", "Au", "Au", "Au"], "positions_angstrom": [[-1.573, 4.677, 5.5], [-1.573, 7.791, 5.5], [1.54, 1.564, 5.5], [1.54, 4.677, 5.5], [1.54, 7.791, 5.5], [1.54, 10.904, 5.5], [4.653, 4.677, 5.5], [4.653, 7.791, 5.5], [3.095, 9.346, 5.794], [-3.132, 6.233, 5.794], [6.209, 6.233, 5.794], [-0.018, 3.12, 5.794], [-0.018, 6.233, 5.794], [-0.018, 9.346, 5.794], [3.095, 3.12, 5.794], [3.095, 6.233, 5.794], [-3.113, 3.114, 7.846], [-3.113, 6.227, 7.846], [-0.0, 0.0, 7.846], [-0.0, 3.114, 7.846], [-0.0, 6.227, 7.846], [0.0, 9.34, 7.846], [3.114, 3.114, 7.846], [3.113, 6.227, 7.846], [-1.557, 4.67, 7.847], [-1.557, 7.784, 7.847], [1.557, 1.557, 7.847], [1.557, 4.67, 7.847], [1.557, 7.784, 7.847], [-4.67, 4.67, 7.847], [4.67, 4.67, 7.847], [-1.557, 1.557, 7.847], [-1.52, 4.797, 10.091], [-1.702, 7.7, 10.07], [1.613, 1.715, 10.059], [1.405, 4.61, 10.078], [1.618, 7.848, 10.044], [-4.78, 4.555, 10.098], [4.776, 4.776, 10.072], [-1.655, 1.439, 10.102], [-3.046, 3.171, 10.17], [-3.273, 6.173, 10.137], [0.11, 0.096, 10.102], [-0.153, 3.05, 10.112], [0.06, 6.365, 10.067], [-0.114, 9.243, 10.108], [3.183, 3.244, 10.17], [3.015, 6.129, 10.124], [-3.243, 3.017, 12.312], [-3.106, 6.237, 12.302], [-6.268, 6.206, 12.233], [0.01, 3.107, 12.242], [0.012, 6.262, 12.147], [0.03, 9.304, 12.226], [-3.172, 9.296, 12.36], [3.048, 6.293, 12.24], [-1.659, 4.592, 12.254], [-1.577, 7.888, 12.241], [-4.719, 7.669, 12.232], [1.65, 4.669, 12.246], [1.445, 7.696, 12.953], [-4.603, 4.627, 12.278], [-1.638, 10.861, 12.239], [-1.646, 1.675, 12.286], [3.427, 11.74, 14.991], [5.441, 9.728, 14.96], [1.31, 13.848, 15.032], [1.345, 9.74, 15.008], [3.454, 7.632, 15.018], [-0.77, 11.744, 14.986], [5.511, 13.859, 14.953], [7.564, 11.785, 14.953], [3.442, 15.965, 14.993], [3.428, 13.858, 17.045], [5.5, 11.794, 17.069], [7.558, 9.721, 17.048], [1.336, 11.784, 17.08], [3.42, 9.714, 17.101], [5.49, 7.633, 17.08], [-0.738, 9.696, 17.084], [1.341, 7.629, 17.084], [3.406, 5.551, 17.088], [3.418, 11.786, 19.137], [5.494, 9.71, 19.137], [1.343, 13.861, 19.137], [1.343, 9.71, 19.137], [3.418, 7.634, 19.137], [-0.733, 11.786, 19.137], [5.494, 13.861, 19.137], [7.57, 11.786, 19.137], [3.418, 15.937, 19.137], [3.418, 13.861, 21.187], [5.494, 11.786, 21.187], [7.57, 9.71, 21.187], [1.343, 11.786, 21.187], [3.418, 9.71, 21.187], [5.494, 7.634, 21.187], [-0.733, 9.71, 21.187], [1.343, 7.634, 21.187], [3.418, 5.559, 21.187]]}, "structure_relaxed_by_DFT": {"cell_angstrom": [[6.227, 6.227, 0.0], [-6.227, 6.227, 0.0], [0.0, 0.0, 26.687]], "elements": ["N", "N", "N", "N", "N", "N", "N", "N", "Nb", "Nb", "Nb", "Nb", "Nb", "Nb", "Nb", "Nb", "N", "N", "N", "N", "N", "N", "N", "N", "Nb", "Nb", "Nb", "Nb", "Nb", "Nb", "Nb", "Nb", "N", "N", "N", "N", "N", "N", "N", "N", "Nb", "Nb", "Nb", "Nb", "Nb", "Nb", "Nb", "Nb", "N", "N", "N", "N", "N", "N", "N", "N", "Nb", "Nb", "Nb", "Nb", "Nb", "Nb", "Nb", "Nb", "Au", "Au", "Au", "Au", "Au", "Au", "Au", "Au", "Au", "Au", "Au", "Au", "Au", "Au", "Au", "Au", "Au", "Au", "Au", "Au", "Au", "Au", "Au", "Au", "Au", "Au", "Au", "Au", "Au", "Au", "Au", "Au", "Au", "Au", "Au", "Au"], "positions_angstrom": [[-1.573, 4.677, 5.5], [-1.573, 7.791, 5.5], [1.54, 1.564, 5.5], [1.54, 4.677, 5.5], [1.54, 7.791, 5.5], [1.54, 10.904, 5.5], [4.653, 4.677, 5.5], [4.653, 7.791, 5.5], [3.095, 9.346, 5.794], [-3.132, 6.233, 5.794], [6.209, 6.233, 5.794], [-0.018, 3.12, 5.794], [-0.018, 6.233, 5.794], [-0.018, 9.346, 5.794], [3.095, 3.12, 5.794], [3.095, 6.233, 5.794], [-3.113, 3.114, 7.846], [-3.113, 6.227, 7.846], [0.0, 0.0, 7.846], [0.0, 3.114, 7.846], [0.0, 6.227, 7.846], [0.0, 9.34, 7.846], [3.114, 3.114, 7.846], [3.113, 6.227, 7.846], [-1.557, 4.67, 7.847], [-1.557, 7.784, 7.847], [1.557, 1.557, 7.847], [1.557, 4.67, 7.847], [1.557, 7.784, 7.847], [-4.67, 4.67, 7.847], [4.67, 4.67, 7.847], [-1.557, 1.557, 7.847], [-1.583, 4.808, 10.088], [-1.602, 7.668, 10.065], [1.55, 1.74, 10.035], [1.521, 4.587, 10.076], [1.566, 7.832, 10.056], [-4.673, 4.504, 10.077], [4.75, 4.798, 10.051], [-1.512, 1.404, 10.06], [-2.981, 3.08, 10.2], [-3.293, 6.234, 10.188], [0.209, 0.002, 10.089], [-0.176, 3.122, 10.1], [0.092, 6.25, 10.111], [-0.115, 9.307, 10.115], [3.234, 3.158, 10.188], [3.048, 6.21, 10.135], [-3.279, 2.977, 12.327], [-3.073, 6.245, 12.394], [-6.239, 6.209, 12.169], [0.008, 3.096, 12.163], [0.053, 6.27, 12.123], [0.044, 9.253, 12.172], [-3.188, 9.263, 12.415], [3.017, 6.311, 12.238], [-1.7, 4.591, 12.254], [-1.616, 7.87, 12.244], [-4.657, 7.657, 12.218], [1.706, 4.647, 12.253], [1.454, 7.722, 12.98], [-4.556, 4.612, 12.255], [-1.64, 10.847, 12.216], [-1.697, 1.641, 12.254], [3.437, 11.806, 14.945], [5.482, 9.752, 14.87], [1.323, 13.89, 14.973], [1.345, 9.81, 14.945], [3.499, 7.659, 14.969], [-0.739, 11.803, 14.886], [5.496, 13.909, 14.904], [7.574, 11.78, 14.909], [3.444, 15.993, 14.952], [3.438, 13.898, 16.95], [5.512, 11.825, 16.951], [7.566, 9.75, 16.954], [1.346, 11.829, 16.974], [3.435, 9.751, 16.972], [5.511, 7.671, 16.978], [-0.718, 9.745, 16.971], [1.358, 7.67, 16.948], [3.43, 5.59, 16.972], [3.431, 11.822, 18.967], [5.507, 9.747, 18.967], [1.356, 13.898, 18.967], [1.356, 9.747, 18.967], [3.431, 7.671, 18.967], [-0.72, 11.822, 18.967], [5.507, 13.898, 18.967], [7.582, 11.822, 18.967], [3.431, 15.974, 18.967], [3.431, 13.898, 21.017], [5.507, 11.822, 21.017], [7.582, 9.747, 21.017], [1.356, 11.822, 21.017], [3.431, 9.747, 21.017], [5.507, 7.671, 21.017], [-0.72, 9.747, 21.017], [1.356, 7.671, 21.017], [3.431, 5.596, 21.017]]}, "notes_on_the_results": {"warnings": ["The ceramic's top, from which the height is taken, is at its highest Nb, and 0.52 Å above the bare face's. Of the atoms in its outer 1 Å, 8 of 8 Nb have risen by 0.10 to 0.87 Å and 6 of 8 N have sunk by 0.11 to 0.27 Å. The rest have kept their heights within 0.1 Å."]}, "run_times": ["search of a film's placings with PET-MAD (100 atoms): 68 s on 16 vCPUs (Intel Xeon).", "r²SCAN+rVV10 relaxation of a slab, 5 runs (36 to 100 atoms): 71 to 805 s each on 16 vCPUs (AMD EPYC, Intel Xeon)."]}